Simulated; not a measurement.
{"material": "amorphous Si₅₆Mg₃₂Sc₁₂ oxynitride with 28% N", "family": "silicate, aluminate and oxynitride glasses", "design": {"Al": 0, "Mg": 32, "Sr": 0, "La": 0, "Y": 0, "Sc": 12, "Ta": 0, "Ti": 0, "nitrogen": 28}, "nominal_atomic_percent": {"Si": 23.13, "Mg": 13.22, "Sc": 4.96, "O": 42.26, "N": 16.43}, "method": "A learned potential (a NEP fitted to r²SCAN) cooled 16 melts of about 401 atoms from 3996 K at 7 K/ps in LAMMPS. Anions were kept from pairing in the melts, and any percentage of N in the name is of the anions. The densities and neighbours are the potential's, at 300 K, over the 16 that stayed amorphous. The mean coordination counts the anions around a cation, which lie within 2.7 Å of Mg, 2.75 Å of Sc and 2.1 Å of Si, or 0.1 Å more for nitrogen. The neighbours are counted in the same way. The rest are means over small cells, which the potential quenched faster. r²SCAN in the DFT code relaxed the atoms without spin, in a cell whose volume the potential had set, and HSE06 was run on the result. A gap lies between a cell's highest filled and lowest empty levels at Γ, so tail and defect states count. The formation energy is from the elements' crystals and O₂ and N₂ molecules, with no correction. The quench is many orders of magnitude faster than any real melt's, and the glass has no hydrogen or pores, so a deposited film may be denser or lighter. This composition may crystallise, unmix or lose nitrogen when it is really melted.", "check_against_measurements": {"summary": "This method's density was compared with 56 measurements on bulk silicate, aluminate and oxynitride glasses, of which 23 were new after the potential's last refit. It was 4% low on average and 11% low at worst, in the only glass with Ta, and a change between two glasses was off by 3.7% (root mean square). Only one glass had Ti, and every one with nitrogen also had Mg, Sr, Sc, Y or La. The number density is the same quantity over the known mean mass, so it has the same errors. No deposited film was compared, and nor was any gap, formation energy or coordination number.", "properties": {"density": {"bar": "met", "least_change_taken_as_resolved": "8%"}, "number density": {"bar": "met", "least_change_taken_as_resolved": "8%"}}}, "density_g_per_cm3": {"mean": 2.838, "standard_error": 0.006}, "atoms_per_nm3": {"mean": 81.379, "standard_error": 0.171}, "mean_coordination": {"mean": 4.441, "standard_error": 0.008}, "formation_energy_ev_per_atom": {"mean": -2.445, "standard_error": 0.013}, "r2scan_gap_ev": {"mean": 3.186, "standard_error": 0.035}, "hse06_gap_ev": {"mean": 4.294, "standard_error": 0.039}, "each_glass_density_g_per_cm3": [2.822, 2.801, 2.856, 2.859, 2.856, 2.833, 2.857, 2.863, 2.819, 2.802, 2.859, 2.832, 2.827, 2.871, 2.804, 2.849], "neighbours": {"Mg": {"O": {"number": 3.77, "distance_angstrom": 2.095}, "N": {"number": 1.009, "distance_angstrom": 2.212}}, "Sc": {"O": {"number": 4.26, "distance_angstrom": 2.159}, "N": {"number": 1.326, "distance_angstrom": 2.276}}, "Si": {"O": {"number": 2.397, "distance_angstrom": 1.651}, "N": {"number": 1.605, "distance_angstrom": 1.719}}}, "small_cells": {"asked": 6, "relaxed": 6, "with_hse06": 6, "whose_relaxation_ended_early": 0, "with_crystalline_order": 0}, "run_times": ["a learned potential's quench at 7 K/ps in LAMMPS, 4 melts to a run, 4 runs (402 atoms): 4,451 to 5,647 s each on 4 vCPUs (AMD EPYC).", "a learned potential's quench of 6 small cells in LAMMPS (82 atoms): 231 s on 4 vCPUs (AMD EPYC).", "r²SCAN relaxation, 6 runs (78 to 82 atoms): 29 to 76 s each on 16 vCPUs (Intel Xeon).", "r²SCAN single point, 6 runs (78 to 82 atoms): 4 to 16 s each on 16 vCPUs (AMD EPYC, Intel Xeon).", "HSE06 single point, 6 runs (78 to 82 atoms): 22 to 38 s each on 16 vCPUs (Intel Xeon)."]}